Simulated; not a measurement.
{"formula": "AgAsTeO6", "space_group": "P-31c", "property": "point defect", "of": {"defect": "Pm on Ag's site"}, "method": {"name": "DD-RSH-CAM supercell at one k-point, with the atoms held where r²SCAN left them after a search in PBEsol, and corrected for its size, with the 4f electrons of Pm held in the core, as many as Pm³⁺ has", "program": "VASP 6.6.1, with our DFT code for the band gap and the permittivities, and pydefect 0.10.1 for the correction", "known_error": "This sort of defect wasn't checked systematically, but donors' levels deeper than 0.1 eV were 0.4 eV from measured ones on average, and anion vacancies' 0.2 eV; any level at which the 4f shell of Pm gains or loses an electron is missing, and so is any charge that needs one."}, "notes": ["Charges from +2 to 0 were calculated, in a supercell of 72 atoms whose images lie 10.0 Å apart. There, at one mean-value k-point, away from Γ, VASP relaxed nine defect structures with PBEsol, and then, with r²SCAN, the best at each charge that the defect held. A relaxation stops, often at its first step in the second functional, once it is predicted to gain under 4 meV more in the first or 8 meV in the second, and that gain is counted. One that runs out of steps may have up to 50 meV left. The size correction (after Kumagai and Oba) uses a static permittivity of 6.1 to 10.9 by axis.", "The 4f electrons of Pm are held in the core, so any band edge, level or trapping that they would bring is left out.", "Only the nearest neighbours are listed, so longer bonds may be left out.", "In our tests on nine oxides of Zn, Cd or main-group metals, DD-RSH-CAM's gap was always wider than the measured one, by 0.7 eV on average. So this gap may be too wide, and levels may lie nearer one edge or both than is given.", "The remaining notes are on the crystal's structure and ground state.", "r²SCAN puts Cu's and Ag's filled d levels too high, so such a compound's gap is typically 0.8 to 1.5 eV too narrow, and can close."], "caution": "Some of these results are doubtful; see the notes after them.", "structure": {"cell": {"a": 5.023, "c": 10.606}, "sites": [["Ag", "2b", 0, 0, 0], ["As", "2c", "1/3", "2/3", 0.25], ["Te", "2d", "2/3", "1/3", 0.25], ["O", "12i", 0.0135, 0.3848, 0.1504]], "relaxed_in": "r²SCAN", "starting_structure": "a calculated one from the Alexandria database"}, "values": {"host_band_gap_eV": 3.82, "stable_charges": [2, 0], "further_charges_may_be_stable": true, "transition_levels": [{"charges": "+2/0", "above_valence_band_eV": null, "below_conduction_band_eV": null}]}, "ground_state": {"method": "r²SCAN", "program": "our DFT code", "energy_above_hull_meV_per_atom": 0, "magnetic_order": "none"}, "notes_on_the_results": {"notes": ["VASP then ran DD-RSH-CAM on two of the defect's structures and on the perfect cell, with the atoms held. Those are the states that were stable in r²SCAN or might become so, and the hybrid hasn't tested any other charge. The valence-band top is the perfect cell's highest level, moved by r²SCAN's step from its k-point to the true top, and the gap of 3.8 eV is DD-RSH-CAM's by our DFT code. These values leave out spin–orbit coupling, which narrows the ground state's gap by 0.05 eV. DD-RSH-CAM's share of exact exchange falls from 100% at short range to 25% at long range, which is the inverse of the crystal's electronic permittivity, and is half way between at 0.3 Å.", "As the Fermi level rises through the gap, the defect's charge goes from +2 to 0. (+2/0) isn't settled: at a charge of 0, a further electron may well be held like the one before it, but this method can't show by how much. It isn't known whether the defect can turn negative.", "Counting from the valence-band top, the study from r²SCAN's energies, in HSE06's gap of 2.1 eV, has (+2/+1) at 1.99 eV; (+1/0) not settled. That puts (+2/+1) 0.12 eV below HSE06's conduction-band bottom. That study's energy at a charge of +1 isn't plain r²SCAN's, whose self-interaction tends to spread a carrier. The trapped electron's energy is taken from its orbital, as calculated in the same structure without that carrier. Not all of that study's levels are settled.", "At a charge of +2, it has 6 O at 2.44 Å, where Ag had 6 O at 2.48 Å. At a charge of +1, with one unpaired electron and 75% of the atoms' spin on one Te and six O, it has 6 O at 2.35 to 2.47 Å, where Ag had 6 O at 2.48 Å.", "At a charge of +1, DD-RSH-CAM leaves a force of 1.1 eV/Å, net of any in the perfect cell, on an atom, so that state might gain up to some tenths of an eV by relaxing."]}, "run_times": {"this_property": ["Our DFT code, r²SCAN DFPT permittivity and Born charges with their ground state (18 atoms, 108 k-points, further k-points of its own for the field's response): 54 s on 16 vCPUs (AMD EPYC).", "Our DFT code, RPA@r²SCAN dielectric matrix at one q-point with its ground state (18 atoms, 4 k-points, 967 empty bands, 150 eV screening cutoff): 25 s on 16 vCPUs (Intel Xeon).", "Our DFT code, DD-RSH-CAM single point (18 atoms, 75 k-points): 66 s on 16 vCPUs (Intel Xeon).", "Our DFT code, DD-RSH-CAM's screened stand-in single point with band energies (18 atoms, 75 k-points, bands at 3 k-points): 3.5 min on 16 vCPUs (Intel Xeon).", "Our DFT code, r²SCAN single point (18 atoms, 48 k-points): 11 s on 4 vCPUs (Intel Xeon).", "Our DFT code, HSE06 single point with band energies (18 atoms, 75 k-points, bands at 3 k-points): 97 s on 16 vCPUs (Intel Xeon).", "Our DFT code, r²SCAN single point with band energies (18 atoms, 108 k-points, bands at 4 k-points): 17 s on 4 vCPUs (Intel Xeon).", "Our DFT code, r²SCAN DFPT Γ-point phonons, permittivity and Born charges with their ground state (18 atoms, 108 k-points, further k-points of its own for the field's response): 1.8 min on 16 vCPUs (Intel Xeon).", "pydefect, finite-size charge corrections, 11 runs: 2 to 3 s each on 4 vCPUs (AMD EPYC), summing to 29 s.", "Its runs, timed or not, include those on the perfect crystal, and the semilocal search for the defect's structures."]}}